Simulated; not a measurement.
{"formula": "TlBeMnS3", "space_group": "Cmcm", "property": "effective masses", "method": {"name": "r²SCAN without spin–orbit coupling or phonons, as the bare bands' conductivity masses, averaged over each edge's carriers at 300 K", "program": "The DFT code and BoltzTraP2 26.3.1", "known_error": "We have no test on magnets, whose masses depend strongly on the functional."}, "notes": ["A carrier's mass is the harmonic mean over directions.", "The distance to the next band is the least at one k-point, among the states within 0.1 eV of the edge.", "The masses are averaged over magnetic domains.", "Spin–orbit coupling on its heavy atoms can change the masses markedly.", "Spin–orbit coupling splits a degenerate valence top, and can make the holes' density-of-states mass lighter.", "The moments are held in their order, which a real crystal may have lost at 300 K. Another order, even of nearly the same energy, can halve or double a heavy mass.", "The remaining notes are on the crystal's structure and ground state.", "r²SCAN can choose the wrong magnetic order, or give one to a crystal that really has none."], "caution": "Some of these results are doubtful; see the notes after them.", "structure": {"cell": {"a": 3.489, "b": 14.063, "c": 10.013}, "sites": [["Tl", "4c", 0, 0.2577, 0.25], ["Be", "4c", 0, 0.5251, 0.25], ["Mn", "4a", 0, 0, 0], ["S", "4c", 0, 0.9397, 0.25], ["S", "8f", 0, 0.3952, 0.5695]], "relaxed_in": "r²SCAN", "starting_structure": "a calculated one from the Open Quantum Materials Database"}, "values": {"electron_mass_mₑ": 1.3, "electron_masses_by_direction_mₑ": {"along a": 0.6, "along b": 1.6, "along c": 13}, "electron_density_of_states_mass_mₑ": 3.9, "effective_density_of_conduction_states_at_300_K_per_cm3": 1.9e+20, "distance_to_the_next_conduction_band_of_its_spin_eV": 0.0, "hole_mass_mₑ": 1.4, "hole_masses_by_direction_mₑ": {"along c": 0.7, "along a": 1.7, "along b": 13}, "hole_density_of_states_mass_mₑ": 4.8, "effective_density_of_valence_states_at_300_K_per_cm3": 2.6e+20, "distance_to_the_next_valence_band_of_its_spin_eV": 0.0}, "ground_state": {"method": "r²SCAN", "program": "dft", "energy_above_hull_meV_per_atom": 28, "magnetic_order": "antiferromagnetic"}, "notes_on_the_results": {"notes": ["Two bands of one spin meet at the valence top, to within 5 meV.", "The real crystal may be a metal, without these band edges.", "The magnetic cell is twice as large as the crystal's primitive cell. That folds the bands, so the next band can be the same one, brought from another wavevector.", "The remaining notes are on the crystal's structure and ground state.", "Against the structure on which the magnetic orders were first compared, the lowest one's relaxation strains the crystal by up to 3.7% and shifts atoms by up to 0.15 Å.", "Without a U, the gap in r²SCAN of a compound with moments on an open d shell can be several times too narrow."]}, "run_times": {"this_property": ["r²SCAN single point with band energies, 7 runs (24 atoms, 240 k-points, spin-polarised): from 40 s (bands at 2 k-points) to 4.1 min (bands at 320 k-points) on 16 vCPUs (Intel Xeon), summing to 13 min.", "BoltzTraP2, band interpolation and Boltzmann transport (24 atoms, 10 bands, 773 irreducible k-points): 22 s on 4 vCPUs (AMD EPYC).", "Together these used 3.6 vCPU-hours."]}}